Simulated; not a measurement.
{"formula": "Mg2TeSe", "space_group": "P3m1", "property": "large polarons", "method": {"name": "r²SCAN+rVV10, by Fröhlich's model and Feynman's solution of it, from the band masses, the Born charges and the vibrations at Γ, with the response to a field in r²SCAN", "program": "dft", "known_error": "In our tests on six simple semiconductors and halides, the electrons' coupling lay within 20% of the value that follows from measurements in five (listed by Devreese, arXiv:cond-mat/0004497) and was half of it in CuCl (whose measured phonon we took from memory), and holes, edges of d or f bands and compounds of Pb, Bi or Po weren't tested."}, "notes": ["Spin–orbit coupling is left out. Where an edge is made of the levels of Te or Se, other than s levels, it can change that carrier's mass severalfold, and the other values change with the mass.", "Masses are in electron masses, at the polar phonons' energy from each band edge, and α is the Fröhlich coupling. The model leaves out short-range forces, which can trap a carrier whatever its α.", "The remaining notes are on the crystal's structure and ground state.", "The gap in r²SCAN+rVV10 is typically 20 to 30% too narrow, by our tests.", "With spin–orbit coupling a gap in r²SCAN+rVV10 is usually too narrow, so it needn't be nearer the real one than the gap without."], "caution": "The crystal's structure or ground state is in some doubt; see the notes after the results.", "structure": {"cell": {"a": 4.38, "c": 7.116}, "sites": [["Mg", "1a", 0, 0, 0], ["Mg", "1b", "1/3", "2/3", 0.4598], ["Te", "1a", 0, 0, 0.6073], ["Se", "1b", "1/3", "2/3", 0.0989]], "relaxed_in": "r²SCAN+rVV10", "starting_structure": "a calculated one from the Alexandria database"}, "values": {"electron_frohlich_coupling": 0.664, "electron_polaron_binding_meV": 26, "electron_polaron_mass_m_e": 0.25, "hole_frohlich_coupling": 1.48, "hole_polaron_binding_meV": 58, "hole_polaron_mass_m_e": 1.7, "mean_longitudinal_polar_phonon_meV": 39}, "ground_state": {"method": "r²SCAN+rVV10", "program": "dft", "energy_above_hull_meV_per_atom": 35, "magnetic_order": "none"}, "notes_on_the_results": {"notes": ["ε∞ is 4.67 and ε₀ is 7.15, and 1/ε∞ − 1/ε₀, as a mean over directions, is 0.0745. The longitudinal polar modes that screen most lie at about 38 meV.", "Electrons, at Γ: the conductivity mass is 0.22, and α uses ⟨√m⟩² = 0.23. Summed over the polar modes, α is 0.66, and with a mean phonon of 39 meV the length √(ħ/2mω) is 21.0 Å. The polaron is bound by 25.8 meV, and its mass is 0.25.", "Holes, at Γ: the conductivity mass is 1.2, and α uses ⟨√m⟩² = 1.1, over 2 bands. Summed over the polar modes, α is 1.48, and with a mean phonon of 39 meV the length √(ħ/2mω) is 9.5 Å. The polaron is bound by 58.1 meV, and its mass is 1.7. With the band's anisotropy, the coupling is taken to add to the polaron's mass as α = 1.85 would in a round band. By direction and band, the masses run from about 0.21 to 6.2 or more, so one mass stands for them only roughly.", "The remaining notes are on the crystal's structure and ground state.", "Another structure of this formula, one from Alexandria in space group I-42d, lies 12 meV per atom below the crystal."]}, "run_times": {"this_property": ["r²SCAN+rVV10 finite-difference Γ-point phonons with their ground state (4 atoms, 144 k-points): 16 s on 16 vCPUs (AMD EPYC).", "r²SCAN DFPT permittivity and Born charges with their ground state (4 atoms, 144 k-points, further k-points of its own for the field's response): 37 s on 4 vCPUs (AMD EPYC).", "r²SCAN+rVV10 single point with band energies (4 atoms, 108 k-points, bands at 56 k-points): 8 s on 4 vCPUs (AMD EPYC).", "Together these used 7.3 vCPU-minutes."]}}